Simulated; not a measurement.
{"formula": "Sc4SnSiN", "space_group": "Cmcm", "property": "Bader charges", "method": {"name": "r²SCAN, with Bader's analysis of the density", "program": "our DFT code", "known_error": "In our tests on over 100 crystals, our DFT code's and VASP's mean charges of an element differed by 0.01 e in the median, and by about 0.3 e at most, in perchlorates, where our DFT code's match a calculation with all the electrons."}, "notes": ["A Bader charge is not an oxidation state: in a salt it's usually smaller, and in an alloy it also counts how the atoms share the space.", "Our own script averages the atoms' charges, and gives any maximum of the density on a bond between two like atoms of a non-metal or metalloid to those atoms.", "Electrons between the atoms, as in an electride, count as an atom's unless the density has a maximum there.", "The values leave out spin–orbit coupling."], "caution": "The crystal's structure or ground state is in some doubt; see the notes after the results.", "structure": {"cell": {"a": 6.071, "b": 14.616, "c": 6.077}, "sites": [["Sc", "4c", 0, 0.086, 0.25], ["Sc", "4c", 0, 0.405, 0.25], ["Sc", "8d", 0.25, 0.25, 0], ["Sn", "4c", 0, 0.6033, 0.25], ["Si", "4c", 0, 0.8871, 0.25], ["N", "4c", 0, 0.2478, 0.25]], "relaxed_in": "r²SCAN", "starting_structure": "a calculated one from the Alexandria database"}, "values": {"mean_charges_e": {"Sc": 1.55, "Sn": -2.05, "Si": -2.17, "N": -1.98}, "mean_basin_volumes_Å3": {"Sc": 11.7, "Sn": 38.8, "Si": 35.6, "N": 13.7}}, "ground_state": {"method": "r²SCAN", "program": "our DFT code", "energy_above_hull_meV_per_atom": 76, "magnetic_order": "ferromagnetic", "kind_of_order_is_decided_in_this_method": false}, "notes_on_the_results": {"notes": ["The remaining notes are on the crystal's structure and ground state.", "The magnetic order is undecided, since the lowest states are too close to rank with confidence. DFT often gives a metal weak moments that the real one lacks, so this one's may not be real."]}, "run_times": {"this_property": ["Our DFT code, r²SCAN single point with Bader charges (14 atoms, 320 k-points, spin-polarised): 38 s on 16 vCPUs (AMD EPYC)."]}}